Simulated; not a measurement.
{"property": "the formation energy of a kink in a step, from a kinked vicinal face", "crystal": "fcc Ir", "terrace": "(100)", "step": "the step along [011]", "kinked_faces": "(11 -2 1)", "series": ["Kinks in the step along [011] on Ir(100), by the kinks' spacing", "Kinks every 3 periods in the step along [011] between the (100) terraces of fcc crystals, by the crystal"], "method": "Plane-wave PAW DFT in VASP 6.6.1, in r²SCAN+rVV10, PBEsol, RPBE and LDA, with the dataset Ir (made for PBE), a cutoff of 400 eV and 0.3 eV of first-order Methfessel–Paxton smearing, from which the energies are extrapolated to none. In rVV10, b is 11.95. PBEsol relaxed the atoms, keeping their symmetry, until no force passed 0.009 eV/Å, with rough real-space projectors and at least 9 k-points in the whole zone. Each method's energy is a single point on that structure, stretched to the method's own bulk lattice, on at least 48 k-points in PBEsol and as dense a mesh in the others. Each slab's energy includes a small correction for the truncation of its Ewald sum. The runs have no spin. There is no spin–orbit, zero-point or thermal term. No reconstruction was tried, though some real faces and edges have one.", "definitions": "At a kink a step moves sideways by one row of atoms. Its energy is that of a vicinal face with regularly kinked steps, less that of its terraces, from flat slabs, and less that of the same length of straight step, from a vicinal face with nearly the same terraces' width and thickness. It includes the kinks' interaction at this spacing. The distance between thermal kinks is an estimate for independent single kinks with no vibrational entropy: a × (1 + exp(ε/kT)/2), where a is the spacing of the edge's atoms and ε is the kink's energy. Each slab was cut from the bulk crystal with a centre of inversion, so that its two faces are alike, and no atom is held. Lengths are in Å, and atoms are listed from the outermost in. Neighbours are those within 3.25 Å as cut. An atom's move and the mean change in its distances to them are from the slab as cut. Its d centre is the mean energy of its filled d states, relative to the Fermi level.", "kink_energy_meV": {"r²SCAN+rVV10": 275, "PBEsol": 299, "RPBE": 237, "LDA": 317}, "changes_in_PBEsol's_kink_energy_in_numerical_checks": {"slabs about 9.5 Å thick in place of 12.5": "-3 meV (1%)", "a k-mesh about 1.25 times as coarse each way": "-1 meV (0%)"}, "trial_with_spin": "In r²SCAN+rVV10, on the relaxation's k-mesh and begun with 1 μB on each transition-metal atom, the thinner kinked slab kept no moment over 0.05 μB.", "mean_distance_between_thermal_kinks_nm": {"25 °C": {"r²SCAN+rVV10": 6100.0, "PBEsol": 15000.0, "RPBE": 1400.0, "LDA": 31000.0}, "200 °C": {"r²SCAN+rVV10": 120.0, "PBEsol": 210.0, "RPBE": 45.0, "LDA": 320.0}, "400 °C": {"r²SCAN+rVV10": 16.0, "PBEsol": 24.0, "RPBE": 8.3, "LDA": 32.0}}, "straight_step's_energy_at_this_thickness_meV_per_period": {"r²SCAN+rVV10": 202, "PBEsol": 212, "RPBE": 141, "LDA": 224}, "in_PBEsol": {"kinked_slabs": [{"kinks'_spacing_ang": 8.1, "terraces'_mean_width_ang": 9.9, "missing_neighbours_per_kink_beyond_the_straight_step's": 1.0, "fall_in_the_kink's_energy_by_relaxation_meV": 77, "face": "(11 -2 1)", "atoms": {"Ir": 72}, "thickness_in_the_terrace's_layers": 6.5, "cell_ang": [[8.576, 0.0, 0.0], [1.715, 9.627, 0.0], [0.0, 0.0, 24.1]], "upper_face's_atoms_that_lack_neighbours": ["Ir at 6.49 0.92 17.92; 6 neighbours; moved by +0.06 -0.03 -0.20; bonds -3.6%; d centre -2.77 eV", "Ir at 0.42 0.10 17.76; 7 neighbours; moved by -0.01 -0.01 -0.18; bonds -2.8%; d centre -2.91 eV", "Ir at 4.66 8.89 17.63; 7 neighbours; moved by -0.06 -0.01 -0.15; bonds -2.3%; d centre -2.85 eV", "Ir at 7.27 8.08 17.47; 8 neighbours; moved by -0.02 +0.02 -0.13; bonds -1.4%; d centre -2.96 eV", "Ir at 1.28 7.22 17.31; 8 neighbours; moved by -0.01 +0.00 -0.12; bonds -1.5%; d centre -2.95 eV", "Ir at 3.84 6.38 17.16; 8 neighbours; moved by -0.02 +0.00 -0.10; bonds -1.6%; d centre -2.98 eV", "Ir at 6.42 5.57 17.00; 8 neighbours; moved by -0.01 +0.03 -0.09; bonds -1.3%; d centre -2.95 eV", "Ir at 9.01 4.72 16.83; 8 neighbours; moved by +0.01 +0.02 -0.09; bonds -1.6%; d centre -3.00 eV", "Ir at 3.01 3.88 16.67; 8 neighbours; moved by +0.01 +0.02 -0.08; bonds -1.5%; d centre -2.99 eV", "Ir at 5.59 3.01 16.57; 9 neighbours; moved by +0.01 -0.01 +0.00; bonds -0.7%; d centre -3.15 eV", "Ir at 8.18 2.21 16.46; 10 neighbours; moved by +0.03 +0.03 +0.05; bonds -0.5%; d centre -3.37 eV", "Ir at 2.16 1.36 16.27; 10 neighbours; moved by +0.01 +0.02 +0.04; bonds -0.6%; d centre -3.43 eV", "Ir at 4.68 0.52 16.12; 11 neighbours; moved by -0.04 +0.02 +0.05; bonds -0.6%; d centre -3.70 eV"]}], "straight_slab": {"terraces'_width_ang": 9.5, "face": "(7 -1 1)", "atoms": {"Ir": 23}, "thickness_in_the_terrace's_layers": 6.6, "cell_ang": [[2.712, 0.0, 0.0], [1.356, 9.684, 0.0], [0.0, 0.0, 23.8]], "upper_face's_atoms_that_lack_neighbours": ["Ir at 1.36 0.18 17.63; 7 neighbours; moved by +0.00 -0.01 -0.17; bonds -2.3%; d centre -2.84 eV", "Ir at 2.71 7.22 17.15; 8 neighbours; moved by +0.00 +0.00 -0.12; bonds -1.5%; d centre -2.96 eV", "Ir at 2.71 4.58 16.65; 8 neighbours; moved by +0.00 +0.02 -0.08; bonds -1.6%; d centre -3.00 eV", "Ir at 2.71 1.92 16.26; 10 neighbours; moved by +0.00 +0.02 +0.06; bonds -0.3%; d centre -3.35 eV"]}}, "bulk_lattices_ang": {"r²SCAN+rVV10": {"a": 3.848}, "PBEsol": {"a": 3.835}, "RPBE": {"a": 3.888}, "LDA": {"a": 3.826}}, "run_times": ["r²SCAN+rVV10 fit of a bulk lattice, in VASP (1 atoms): 113 s on 16 vCPUs (AMD EPYC).", "PBEsol fit of a bulk lattice, in VASP (1 atoms): 34 s on 16 vCPUs (AMD EPYC).", "RPBE fit of a bulk lattice, in VASP (1 atoms): 33 s on 16 vCPUs (AMD EPYC).", "LDA fit of a bulk lattice, in VASP (1 atoms): 56 s on 16 vCPUs (AMD EPYC).", "PBEsol relaxation of a slab, in VASP, 13 runs (4 to 23 atoms): 52 to 1,375 s each on 16 vCPUs (AMD EPYC, Intel Xeon).", "r²SCAN+rVV10 single point of a slab, in VASP, 12 runs (4 to 23 atoms): 196 to 3,228 s each on 16 vCPUs (AMD EPYC, Intel Xeon).", "PBEsol relaxation of a slab, in VASP, 2 runs (54 to 72 atoms): 883 to 1,201 s each on 32 vCPUs (AMD EPYC).", "r²SCAN+rVV10 single point of a slab, in VASP, 2 runs (54 to 72 atoms): 1,176 to 5,817 s each on 32 vCPUs (AMD EPYC).", "PBEsol single point of a slab, in VASP, 14 runs (4 to 23 atoms): 46 to 715 s each on 16 vCPUs (AMD EPYC, Intel Xeon).", "PBEsol single point of a slab, in VASP, 3 runs (54 to 72 atoms): 1,753 to 4,159 s each on 32 vCPUs (AMD EPYC).", "RPBE single point of a slab, in VASP, 12 runs (4 to 23 atoms): 70 to 886 s each on 16 vCPUs (AMD EPYC).", "RPBE single point of a slab, in VASP (72 atoms): 4,078 s on 32 vCPUs (AMD EPYC).", "LDA single point of a slab, in VASP, 12 runs (4 to 23 atoms): 51 to 685 s each on 16 vCPUs (AMD EPYC, Intel Xeon).", "LDA single point of a slab, in VASP (72 atoms): 3,667 s on 32 vCPUs (Intel Xeon)."]}